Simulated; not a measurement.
{"formula": "C6H6BFO2", "space_group": "P2_1/c", "property": "refractive index and optical absorption", "method": {"name": "r²SCAN+rVV10 by independent particles, moved to HSE06's gap, without excitons, local fields, phonons or spin–orbit coupling", "program": "dft", "known_error": "In our tests on three crystals of molecules or rare-gas atoms the refractive index was 6 to 9% too high, partly because their relaxed cells are denser than the measured ones."}, "notes": ["Local fields, which are strong in a molecule or a molecular ion, would lower the index most along its bonds, and can halve the birefringence, though they hardly changed a carbonate's.", "The onsets rest on HSE06's gap, which is too narrow in such crystals, and leave out excitons, which lower a real edge and so take back much of that error, or reverse it. In our two tests, that gap lay 0.3 and 0.4 eV above the measured edge of absorption.", "Coordinates of k are in the reciprocal axes of the conventional cell.", "The remaining notes are on the crystal's structure and ground state.", "In a crystal of molecules, the gap in r²SCAN+rVV10 was typically 35 to 45% narrower than by G₀W₀ in our tests."], "structure": {"cell": {"a": 5.496, "b": 5.002, "c": 21.31, "beta": 87.34}, "sites": [["C", "4e", 0.018, -0.0009, 0.3894], ["C", "4e", 0.0187, 0.1903, 0.3414], ["C", "4e", 0.1536, 0.6837, 0.2043], ["C", "4e", 0.1612, 0.2004, 0.6094], ["C", "4e", 0.3335, 0.4884, 0.2025], ["C", "4e", 0.3321, 0.1988, 0.6548], ["H", "4e", 0.1469, 0.6697, 0.7419], ["H", "4e", 0.1574, 0.1556, 0.8389], ["H", "4e", 0.1682, 0.1459, 0.0735], ["H", "4e", 0.295, 0.1072, 0.9429], ["H", "4e", 0.3912, 0.7239, -0.0005], ["H", "4e", 0.4701, 0.4791, 0.2374], ["B", "4e", 0.2159, -0.0033, 0.4398], ["O", "4e", 0.2614, 0.7387, 0.9695], ["O", "4e", 0.3497, 0.2163, 0.4554], ["F", "4e", 0.4935, 0.6094, 0.3467]], "relaxed_in": "r²SCAN+rVV10", "starting_structure": "a measured one from the Crystallography Open Database"}, "values": {"refractive_index_at_long_wavelengths": 1.73, "electronic_permittivity": 2.99, "refractive_index_at_589_nm": 1.77, "refractive_index_at_589_nm_by_polarisation": {"at 46° from c": 1.62, "along b": 1.77, "at 44° from a": 1.92}, "birefringence_at_long_wavelengths": 0.269, "birefringence_at_589_nm": 0.299, "abbe_number": 24, "onset_of_direct_absorption_at_1_per_μm_eV": 4.87, "onset_above_band_gap_eV": 0.01, "onset_of_direct_absorption_at_10_per_μm_eV": 4.92, "direct_absorption_at_589_nm_per_μm": 0, "efficiency_of_an_ideal_solar_cell_0.5_μm_thick_by_direct_absorption_percent": 0.0}, "ground_state": {"method": "r²SCAN+rVV10", "program": "dft", "energy_above_hull_meV_per_atom": 225, "magnetic_order": "none"}, "notes_on_the_results": {"notes": ["Every transition is moved up by 0.79 eV, which makes the least direct gap 4.87 eV, as in HSE06. That is also its band gap, to within 0.02 eV.", "The transition across r²SCAN+rVV10's least direct gap, at a point near k = (0.5, 0.45, 0), is weak: its Kane energy 2|p|²/m is 1.00 eV, as a mean over polarisations. Several states lie at each end, and the Kane energy is summed over those at one end. The first transition at that point whose mean Kane energy is 1 eV or more lies 0.12 eV higher. But absorption is strong just above that gap, so the transition across the least direct gap doesn't describe the edge.", "The polarisations' onsets lie close together: their spread, from where one reaches 1 per μm to where all do, is 0.04 eV.", "Up to 12 eV, the mean ε₂, smoothed by 0.1 eV, has peaks of 4.7 at 5.6 eV, 4.4 at 6.1 eV and 0.76 at 8.2 eV.", "The remaining notes are on the crystal's structure and ground state.", "Its volume ends 10% smaller than in the measured structure from which it began. The calculation leaves out thermal and zero-point expansion."]}, "run_times": {"this_property": ["HSE06 single point with band energies (64 atoms, 12 k-points, bands at 9 k-points): 55 s on 16 vCPUs (Intel Xeon).", "r²SCAN+rVV10 single point with independent-particle optics (64 atoms, 32 k-points, 16-point k-mesh for the optics, 251 bands, k·p interpolation between the k-points): 34 s on 16 vCPUs (AMD EPYC).", "r²SCAN+rVV10 single point with independent-particle optics (64 atoms, 32 k-points, 1 k-point for the optics, 94 empty bands): 18 s on 16 vCPUs (AMD EPYC).", "Together these used 29 vCPU-minutes."]}}